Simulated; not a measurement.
{"formula": "CaAlSi", "space_group": "P6_3/mmc", "property": "relaxed structure and formation energy", "method": {"name": "r²SCAN", "program": "dft", "known_error": "On alloys and other crystals with few anions or none in our tests, it missed measured formation enthalpies by 0.05 eV per atom and volumes by 1.5% on average. Its competing phases and elements may have used one too. Put on one zero, their energies agreed within 0.13 meV per atom in nine of ten, but about one magnetic run in fifty ended in another state."}, "notes": ["A learned potential took the relaxation's first steps, and DFT finished it. No distortion of lower symmetry was looked for, except any that an order of spins or orbitals brings, so the crystal may be unstable against one.", "The hull is built from a list of measured and predicted phases of these elements, in the same method. Most of those were relaxed by a learned potential and then loosely by DFT, which in a few left the potential's cell as it was.", "The states at the Fermi level are averaged over about 0.1 eV.", "A label such as Ca1 counts that element's sites, in the structure's order.", "The formation energy is relative to fcc Ca, fcc Al and diamond Si."], "caution": "Some of these results are doubtful; see the notes after them.", "structure": {"cell": {"a": 4.191, "c": 26.361}, "sites": [["Ca", "2a", 0, 0, 0], ["Ca", "4e", 0, 0, 0.1676], ["Al", "2c", "1/3", "2/3", 0.25], ["Al", "4f", "1/3", "2/3", 0.0899], ["Si", "2d", "1/3", "2/3", 0.75], ["Si", "4f", "1/3", "2/3", 0.5786]], "relaxed_in": "r²SCAN", "before_relaxation": {"source": "a calculated one from the Materials Project", "space_group": "P6_3/mmc", "cell": {"a": 4.191, "c": 26.381}, "sites": [["Ca", "2a", 0, 0, 0], ["Ca", "4e", 0, 0, 0.1677], ["Al", "2c", "1/3", "2/3", 0.25], ["Al", "4f", "1/3", "2/3", 0.0895], ["Si", "2d", "1/3", "2/3", 0.75], ["Si", "4f", "1/3", "2/3", 0.579]]}}, "values": {"formation_energy_eV_per_atom": -0.444, "energy_above_hull_meV_per_atom": 0, "cohesive_energy_eV_per_atom": 3.89, "band_gap_eV": 0.0, "states_at_fermi_level_per_eV_per_atom": 0.32, "unenhanced_sommerfeld_coefficient_mJ_per_K2_per_mol_of_atoms": 0.76, "density_g_per_cm3": 2.36, "volume_Å3_per_atom": 22.28, "magnetic_order": "none", "dimensions_of_bonding": 3, "is_polar": false, "nearest_neighbours_Å": {"Al–Si": 2.42, "Ca–Al": 3.17, "Ca–Si": 3.19}, "neighbours": {"Ca1": "6 Si at 3.19 Å and 6 Al at 3.39 Å", "Ca2": "6 Al (3 at 3.17 and 3 at 3.25 Å) and 6 Si (3 at 3.25 and 3 at 3.37 Å)", "Al1": "3 Si at 2.42 Å and 6 Ca at 3.25 Å", "Al2": "3 Si at 2.44 Å and 6 Ca (3 at 3.17 and 3 at 3.39 Å)", "Si1": "3 Al at 2.42 Å and 6 Ca at 3.25 Å", "Si2": "3 Al at 2.44 Å and 6 Ca (3 at 3.19 and 3 at 3.37 Å)"}, "lowest_mixture_of_other_formulas": [{"formula": "CaAl2Si2", "space_group": "P-3m1", "share_of_atoms": 0.417, "formation_energy_eV_per_atom": -0.356, "structure_is_from": "the Materials Project"}, {"formula": "CaSi", "space_group": "Cmcm", "share_of_atoms": 0.333, "formation_energy_eV_per_atom": -0.609, "structure_is_from": "the Materials Project"}, {"formula": "CaAl2", "space_group": "Fd-3m", "share_of_atoms": 0.25, "formation_energy_eV_per_atom": -0.363, "structure_is_from": "the Materials Project"}], "energy_above_that_mixture_meV_per_atom": -2}, "measured": ["The measured superconducting critical temperature is about 7.8 K, by zero-field-cooled magnetisation, on an arc-melted sample (Walicka et al., arXiv:2009.02244, 2020)."], "notes_on_the_results": {"notes": ["Another structure of this formula, one from the Materials Project in space group P-6m2, lies 1 meV per atom below the crystal, which counts as a tie, and has nearly the same volume.", "The relaxed crystal is itself among the listed phases, one from the Materials Project, and the Materials Project or the COD lists a sample in its space group.", "No moments survive from a start with parallel spins."]}, "run_times": {"relaxation_and_ground_state": ["r²SCAN single point, 2 runs (18 atoms): 11 s (162 k-points, light settings) and 18 s (36 k-points, spin-polarised) on 4 vCPUs (AMD EPYC).", "r²SCAN single point, 2 runs (18 atoms): 8 s (288 k-points) and 10 s (162 k-points, spin-polarised, light settings) on 16 vCPUs (AMD EPYC).", "r²SCAN relaxation (18 atoms, 162 k-points, 5 steps): 13 s on 16 vCPUs (AMD EPYC).", "r²SCAN single point with band energies (18 atoms, 200 k-points, bands at 78 k-points): 13 s on 16 vCPUs (AMD EPYC).", "Together these used 14 vCPU-minutes."]}}